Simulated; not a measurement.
{"formula": "CuFe2S3", "space_group": "Pnma", "property": "relaxed structure and ground state", "method": {"name": "RPBE", "program": "dft", "in_general": "The crystal is relaxed with density functional theory in a plane-wave PAW code, using RPBE, a GGA functional, with spin. DFT starts from a learned potential's guess (PET-MAD or PET-OMat) where that lies near the starting structure, and from the starting structure too where the guess goes far. A few collinear magnetic orders are tried wherever a moment survives, and the relaxation keeps the starting symmetry unless such an order lowers it. All this is at 0 K, for perfectly ordered crystals, without zero-point energy, spin–orbit coupling, a Hubbard U or long-range dispersion forces."}, "values": {"volume_Å3_per_atom": 19.02, "density_g_per_cm3": 3.95, "formation_energy_eV_per_atom": -0.359, "band_gap_eV": 0.37, "least_direct_gap_eV": 0.38, "magnetic_order": "antiferromagnetic", "net_spin_moment_μB_per_formula_unit": 0.0, "largest_atomic_spin_moment_μB": 2.94}, "structure": {"cell": {"a": 6.334, "b": 11.137, "c": 6.472}, "sites": [["Cu", "4c", 0.1247, 0.25, 0.0791], ["Fe", "8d", 0.1348, 0.0853, 0.5806], ["S", "4c", 0.258, 0.25, 0.4124], ["S", "8d", 0.2274, 0.5847, 0.4033]], "relaxed_in": "RPBE", "starting_structure": "a measured one from the Crystallography Open Database", "before_relaxation": {"space_group": "Pnma", "cell": {"a": 6.22, "b": 11.1, "c": 6.46}, "sites": [["Cu", "4c", 0.1227, 0.25, 0.0836], ["Fe", "8d", 0.1366, 0.0871, 0.5852], ["S", "4c", 0.2577, 0.25, 0.4143], ["S", "8d", 0.233, 0.5846, 0.4116]]}}, "measured": ["Measured at an unlisted temperature: a = 6.220 Å, b = 11.100 Å and c = 6.460 Å (McCammon et al., American Mineralogist 77, 937, 1992; COD 9001495). The relaxed volume is 2.4% larger. In the measured cell, the relaxed fractional coordinates put every atom within 0.07 Å of its measured place."], "notes_on_the_results": {"notes": ["Relaxed CuFe₂S₃: space group Pnma, 24 atoms in the primitive cell, 19.02 Å³ per atom, 3.95 g/cm³", "Neighbours: Cu has 4 S (2 at 2.32 and 2 at 2.36 Å) [CuS₄ tetrahedron, angles 103 to 114°]. Fe has 4 S at 2.26 to 2.30 Å and 1 Fe at 2.76 Å [FeS₄ tetrahedron]. S1 has 2 Fe at 2.27 Å and 2 Cu at 2.32 Å. S2 has 3 Fe (1 at 2.26, 1 at 2.29 and 1 at 2.30 Å) and 1 Cu at 2.36 Å. The shortest Cu–Fe distance is 3.71 Å and Cu–Cu 3.86 Å.", "Formation energy: −0.359 eV per atom, from fcc Cu (space group Fm-3m), ferromagnetic bcc Fe (space group Im-3m) and orthorhombic S₈ (space group Fddd).", "Magnetism: antiferromagnetic, with no net moment. Spins are parallel out to 2.76 Å, and opposed in all of the Fe–Fe pairs at 3.67 Å and in all at 3.85 Å. The moments within atomic spheres, whose radii are about 0.4 of each atom's shortest bond and so grow with it, are Fe ±2.94, S2 ±0.03 μB.", "This is the lowest state found from 49 collinear starts. On one structure close to the final one, rougher runs with fewer k-points give the states these energies in meV per Fe, by the share of Fe–Fe pairs that are opposed: this order (none at 2.76 Å, all at 3.67 Å and all at 3.85 Å), −430; none at 2.76 Å, none at 3.67 Å and all at 3.85 Å, −331; all at 2.76 Å, all at 3.67 Å and none at 3.85 Å, −292; all at 2.76 Å, all at 3.67 Å and half at 3.85 Å, −286; parallel, 0. With each relaxed and with the full k-points, this state lies 406 meV per Fe below parallel spins. The list leaves out further states, from −268 up. In the list, the states at −292, −286 and 0 are metals.", "Band gap (RPBE): 0.37 eV, indirect, from the zone-boundary point k = (0, 0.5, 0.5) to a point near k = (0.33, 0.08, 0.13). The least direct gap is 0.38 eV, at the zone-boundary point k = (0, 0.5, 0.5). Here k is in the reciprocal axes of the conventional cell."]}, "run_times": {"this_calculation": ["RPBE single point, 10 runs (24 atoms): from 12 s (72 k-points, light settings) to 1.7 min (64 k-points, spin-polarised, light settings) on 4 vCPUs, summing to 13 min.", "RPBE single point, 39 runs (spin-polarised): from 11 s (24 atoms, 72 k-points, light settings) to 1.8 min (48 atoms, 36 k-points, light settings) on 16 vCPUs, summing to 27 min.", "RPBE relaxation, 4 runs (24 atoms, spin-polarised): from 27 s (90 k-points, 6 steps) to 57 s (90 k-points, 7 steps) on 16 vCPUs, summing to 2.5 min.", "RPBE single point, 5 runs (24 atoms, 72 k-points, spin-polarised, light settings): 5.1 to 18 min each on 16 vCPUs, summing to 58 min.", "RPBE single point, with its SCF unconverged (24 atoms, 72 k-points, spin-polarised, light settings): 8.4 min on 16 vCPUs (Intel Xeon).", "RPBE single point with band energies, 3 runs (24 atoms, 90 k-points, spin-polarised): from 30 s (bands at 15 k-points) to 61 s (bands at 119 k-points) on 16 vCPUs (AMD EPYC), summing to 2.4 min.", "Together these used 27 vCPU-hours."]}}